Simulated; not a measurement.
{"formula": "NbW6Mo3", "space_group": "P2_1/m", "property": "plasma frequency and Fermi velocity", "method": {"name": "r²SCAN", "program": "The DFT code and BoltzTraP2 26.3.1", "known_error": "In our tests on 28 metals, its plasma frequencies missed the measured ones by 13% in the median and were mostly too high, most of all in the magnets Fe and FeSn, at 1.7 and 2.6 times the measured."}, "notes": ["The sums over the Fermi surface are at 300 K, without spin–orbit coupling. The plasma frequency is Drude's, unscreened. All electrons are taken to have one mean free path λ, which isn't calculated. Correlations that make electrons heavier are left out."], "caution": "Some of these results are doubtful; see the notes after them.", "values": {"plasma_frequency_eV": 6.71, "rms_fermi_velocity_1e5_m_per_s": 8.34, "resistivity_times_mean_free_path_1e-16_ohm_m2": 9.56, "lowest_plasma_frequency_eV": 6.56, "highest_plasma_frequency_eV": 6.84, "resistivity_times_mean_free_path_along_best_axis_1e-16_ohm_m2": 9.41, "resistivity_times_mean_free_path_along_worst_axis_1e-16_ohm_m2": 9.76}, "structure": {"cell": {"a": 7.778, "b": 4.487, "c": 9.532, "beta": 105.85}, "sites": [["Nb", "2e", 0.0504, 0.25, 0.3989], ["W", "2e", 0.1537, 0.25, 0.7039], ["W", "2e", 0.3515, 0.25, 0.2978], ["W", "2e", 0.5505, 0.25, 0.9012], ["W", "2e", 0.745, 0.25, 0.4995], ["W", "2e", 0.8494, 0.25, 0.8018], ["W", "2e", 0.9492, 0.25, 0.0975], ["Mo", "2e", 0.2507, 0.25, 0.9995], ["Mo", "2e", 0.4512, 0.25, 0.6007], ["Mo", "2e", 0.6482, 0.25, 0.1991]], "relaxed_in": "r²SCAN", "starting_structure": "a calculated one from the Alexandria database"}, "ground_state": {"method": "r²SCAN", "program": "dft", "energy_above_hull_meV_per_atom": 19, "magnetic_order": "none"}, "notes_on_the_results": {"notes": ["The plasma frequency is 6.84 eV along b, 6.73 at 3° from the normal to the bc plane and 6.56 at 3° from c, with a root mean square of 6.71. On their own k-mesh, these sums have 0.40 states per eV and atom at the Fermi level.", "The resistivity times λ is 9.41 × 10⁻¹⁶ Ω m² at 16° from the normal to the ab plane, 9.52 along b and 9.76 at 16° from a, with a harmonic mean of 9.56.", "A check of the slopes at some points suggests that the interpolation makes the plasma frequency about 6% too low."]}, "run_times": {"this_property": ["r²SCAN single point with band energies, 29 runs (20 atoms, 144 k-points): from 21 s (bands at 72 k-points) to 83 s (bands at 733 k-points) on 16 vCPUs (AMD EPYC), summing to 30 min.", "BoltzTraP2, band interpolation and Boltzmann transport, 4 runs (20 atoms, 10 bands): from 5 s (72 irreducible k-points) to 17 s (1,320 irreducible k-points) on 4 vCPUs (Intel Xeon), summing to 42 s.", "BoltzTraP2, band interpolation and Boltzmann transport, 2 runs (20 atoms, 10 bands): 41 s (3,684 irreducible k-points) and 5.5 min (10,271 irreducible k-points) on 32 vCPUs.", "Together these used 11 vCPU-hours."]}}